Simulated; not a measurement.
{"formula": "LaBO3", "space_group": "Pnma", "property": "band gap under pressure", "method": {"name": "r²SCAN, from cells of slightly less and more volume with the shape and atoms relaxed, at 0 K", "program": "dft", "known_error": "In our tests of r²SCAN on nine mostly stiff crystals without moments, the gap's dE/d ln V was on average 1.0 eV from the measured one and its dE/dP 7 meV per GPa, though a soft crystal's error per GPa can be many times that."}, "notes": ["The remaining notes are on the crystal's structure and ground state.", "The gap in r²SCAN is typically 20 to 30% too narrow, by our tests."], "structure": {"cell": {"a": 5.868, "b": 5.116, "c": 8.261}, "sites": [["La", "4c", 0.2435, 0.25, 0.0845], ["B", "4c", 0.0826, 0.25, 0.7393], ["O", "4c", 0.096, 0.25, 0.5739], ["O", "8d", 0.0868, 0.0183, 0.8234]], "relaxed_in": "r²SCAN", "starting_structure": "a measured one from the Crystallography Open Database"}, "values": {"gap_slope_with_pressure_meV_per_GPa": 53.6, "gap_slope_with_log_volume_eV": -5.83, "least_direct_gap_slope_with_log_volume_eV": -6.09, "hydrostatic_bulk_modulus_GPa": 109}, "ground_state": {"method": "r²SCAN", "program": "dft", "energy_above_hull_meV_per_atom": 0, "band_gap_eV": 5.26, "magnetic_order": "none"}, "notes_on_the_results": {"notes": ["With 2% less and more volume (steps of 0.02 in ln V), and the shape and atoms relaxed, the pressure changes by +2.26 and −2.09 GPa, which is a bulk modulus of 109 GPa. Each 1% of volume changes a by 0.58%, b by 0.22% and c by 0.19%.", "The r²SCAN gap changes by +114 meV when squeezed and by −120 meV when stretched, so dE/d ln V is −5.83 eV and dE/dP is 53.6 meV per GPa.", "The least direct gap changes by +119 meV when squeezed and by −125 meV when stretched, so its dE/d ln V is −6.09 eV and its dE/dP is 56.1 meV per GPa."]}, "run_times": {"this_property": ["r²SCAN relaxation in a fixed cell, 6 runs (20 atoms, 180 k-points): from 14 s (2 steps) to 2.3 min (7 steps) on 16 vCPUs, summing to 5.3 min.", "r²SCAN single point with band energies, 3 runs (20 atoms, 36 k-points): from 4 s (bands at 46 k-points) to 9 s (bands at 61 k-points) on 16 vCPUs, summing to 17 s.", "Together these used 90 vCPU-minutes."]}}